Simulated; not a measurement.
{"formula": "AcNiF6", "space_group": "C2/m", "property": "electric field gradients and quadrupole couplings", "method": {"name": "r²SCAN+U (U = 2.4 eV on Ni)", "program": "our DFT code", "known_error": "In our tests on 74 crystals, none a known magnet or with a U, 83 quadrupole couplings lay typically 10% from the measured ones, but small ones can be far off, and in four salts with nearly degenerate d orbitals Fe's Mössbauer splittings were mostly 1.6 to 3 times too large."}, "notes": ["The gradients are for atoms at rest. Vzz is the tensor's principal value of largest size. A coupling is the size of eQVzz/h, for the isotope's tabulated quadrupole moment Q (Stone, IAEA, INDC(NDS)-0833, 2021). A site's number counts its element's sites in the structure's order.", "The gradient at Ni is less sure than the known error says. In our repeats of gradients over 0.3 × 10²¹ V/m² that passed our other checks, our DFT code's and VASP's sizes differed by over a quarter at 17 of 48 sites of Ni and 12 of 44 of Ir, against 4% of all others.", "We haven't compared a gradient at Ac with measurement, so the known error doesn't cover it.", "The gradients are those of the magnetic state, whose order, uneven filling of the orbitals or slight distortion can give a site a gradient or an asymmetry that the structure's symmetry forbids. Where it makes a site's atoms differ, the largest is given. An NQR line leaves out the hyperfine field of that order, which would split it.", "The values leave out spin–orbit coupling.", "The remaining notes are on the crystal's structure and ground state.", "In our tests on five chlorides and bromides, the gap in r²SCAN with a U was up to 1.5 eV too narrow. We have tested no fluoride, whose gap may be several eV too narrow.", "r²SCAN+U can choose the wrong magnetic order, or give one to a crystal that really has none.", "With a U, an order of the d orbitals can distort a crystal far more than it really does."], "caution": "The crystal's structure or ground state is in some doubt; see the notes after the results.", "structure": {"cell": {"a": 5.969, "b": 7.012, "c": 4.939, "beta": 102.94}, "sites": [["Ni", "2a", 0, 0, 0], ["Ac", "2d", 0, 0.5, 0.5], ["F", "4i", 0.2841, 0, 0.9457], ["F", "8j", 0.1084, 0.1817, 0.2872]], "relaxed_in": "r²SCAN+U (U = 2.4 eV on Ni)", "starting_structure": "a calculated one from the Open Quantum Materials Database"}, "values": {"sites": {"Ni": {"Vzz_1e21_V_per_m2": 14.4, "asymmetry": 0.21, "Vzz_axis": "towards a neighbouring F", "isotope": "61Ni", "quadrupole_coupling_size_MHz": 56.2, "highest_NQR_line_MHz": 28.3}, "Ac": {"Vzz_1e21_V_per_m2": -19.5, "asymmetry": 0.77}, "F1": {"Vzz_1e21_V_per_m2": 17.6, "asymmetry": 0.39}, "F2": {"Vzz_1e21_V_per_m2": 10.2, "asymmetry": 0.63}}}, "ground_state": {"method": "r²SCAN+U", "program": "our DFT code", "energy_above_hull_meV_per_atom": 0, "magnetic_order": "ferromagnetic", "kind_of_order_is_decided_in_this_method": false}, "notes_on_the_results": {"notes": ["By Löwdin's projections, Ni's d orbitals hold 7.96 electrons, and dxy + dx²−y² − (dxz + dyz)/2 − dz² is +0.43, with z along the axis of Vzz. These counts move charge from anions to cations, so they compare only between sites with like neighbours, and to about 0.03 electron. A positive imbalance makes Vzz more positive, but uneven p orbitals, which aren't counted, often outweigh it.", "The remaining notes are on the crystal's structure and ground state.", "The crystal's relaxation began in space group R-3m with 8 atoms in the primitive cell, and didn't keep that symmetry.", "The magnetic order is undecided, since the lowest states are too close to rank with confidence.", "The electrons with a U may settle in several states, and this is the lowest that a search found in this cell."]}, "run_times": {"this_property": ["Our DFT code, r²SCAN+U single point with electric field gradients (8 atoms, 360 k-points, spin-polarised): 2.1 min on 4 vCPUs (Intel Xeon).", "Our DFT code, r²SCAN+U single point (8 atoms, 360 k-points, spin-polarised): 3.5 min on 4 vCPUs (Intel Xeon).", "Together these used 23 vCPU-minutes."]}}